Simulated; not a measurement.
{"material": "amorphous SiO₂/largely crystalline HfO₂ with an oxide layer of 75% Li and 25% Pr", "family": "dipole layers between amorphous silica and largely crystalline hafnia", "design": {"dopant": "Pr", "codopant": "Li", "share": 75}, "added_cations_1e14_per_cm2": {"Li": 5.44, "Pr": 1.81}, "method": "Learned potentials made this structure. NEP89 quenched the two films, and PET-MAD relaxed them, and then, with every mass set to 25 u, melted the middle of the stack at 5000 K, held it at 3200 K for 4.5 ps, cooled it to 1400 K in 9 ps and then to 100 K, and relaxed it. r²SCAN in our DFT code at 500 eV (PAW, Γ point, dipole correction) then relaxed it for up to 12 steps, towards 0.12 eV/Å. Atoms tagged 0 stayed where the potentials put them, and those tagged 2 moved as one body. The undoped stacks' and crystalline oxides' values were calculated beforehand in our DFT code, with the same PAW files. A threshold shift is the vacuum step of a blank, which is the same stack with a layer of HfO₂, less this stack's. The learned potential is poor for open 4f shells, so it melted La in place of Pr, and only the DFT relaxation tells the two apart. There Pr is trivalent, with its 4f electrons held in the core, so their levels are left out of the gap.", "check_against_measurements": "This method missed its check: for six elements, differences between mean shifts were 0.32 V off, where 0.25 was allowed and predicting no change gives 0.44. That supports a large change's direction, and not its size. The other quantities are unchecked. No measured shift was compared for Li. No measured shift was compared for Pr.", "limits": "There is no silicon channel, gate metal or fixed charge, and the layer was put at the interface by hand. The potentials have no explicit long-range electrostatics. PET-MAD's energies favour large dipoles more than r²SCAN's do, so it probably exaggerates differences between layers. The slab's free faces can set its gap. The melt's height is fixed by an assumed volume for each oxide, which the added thickness mostly repeats.", "note": "This is one small glass. Its step scatters from glass to glass by 0.6 to 1.2 V, depending on the layer, so only the mean of many is a prediction. A state's shares are as our DFT code divides it among the atoms, and another division would give other shares.", "caution": "Some of these results are doubtful; see the notes after them.", "zero_of_the_shifts": "The blank only adds HfO₂ to HfO₂, which should shift nothing, yet its vacuum step lies 0.26 ± 0.05 V from that of the stack with no layer, for an unknown cause. So the zero of these shifts is unsure by about that much, and those from the blank were mostly more negative than the measured ones.", "threshold_shift_of_all_cells_V": {"mean": -0.906, "standard_error": 0.068, "cells": 128, "mean_from_the_stack_with_no_layer": -0.641}, "r2SCAN": {"vacuum_step_hafnia_less_silica_eV": -0.35, "slab_gap_eV": 4.41, "highest_filled_state_shares": {"Si": 0.0, "O": 0.95, "Hf": 0.04, "Pr": 0.0, "Li": 0.0}, "lowest_empty_state_shares": {"Si": 0.17, "O": 0.59, "Hf": 0.2, "Pr": 0.02, "Li": 0.02}, "threshold_shift_V": -1.276, "largest_force_left_eV_per_angstrom": 0.09, "dopants": {"Li": {"effective_coordination_number": 3.41, "oxygen_bond_angstrom": 1.969, "share_of_its_oxygens_on_Si": 0.58, "share_of_its_oxygens_on_Hf": 0.58}, "Pr": {"effective_coordination_number": 5.8, "oxygen_bond_angstrom": 2.464, "share_of_its_oxygens_on_Si": 0.31, "share_of_its_oxygens_on_Hf": 0.77}}, "Si_O_Si_bridges": 43, "oxygens_on_one_Si": 10, "O_O_bonds": 0}, "structure_from_the_learned_potentials": {"cell_angstrom": [10.5, 10.5, 28.0], "elements": "Si Si O O Si O O Si O Si Si Si O O O O Si Si O O O O Si O O O O O Si O Si O O O O O Si O Si O Si O O O O O O O O O Si O Si Si Si Si O Si O O O O O Si Si O O O O O O Si O O O O O O Hf O O O O O Hf O O Hf O Hf O O Hf O O O Hf Hf O Hf Hf O O Hf O O O O Hf Hf O Hf Hf Hf O O O O Hf O O O O O O O Hf O Hf Hf O O Hf O O O O Hf Hf Hf O Hf O O O O O Pr Li Li O Li Li O Pr Li Li O", "tags": "10011110111001011101001010100101101010011100011111101000111000010011101011221221211222222111112112122221121222212121111222111111212221212121112211111111111111", "positions_angstrom": [[9.269, 4.985, 15.325], [10.06, 7.42, 6.46], [2.42, 7.739, 7.598], [3.356, 8.174, 10.025], [8.914, 1.09, 11.938], [0.763, 3.452, 9.749], [5.862, 5.84, 10.04], [6.4, 3.985, 7.006], [5.212, 10.461, 10.575], [1.1, 3.21, 14.159], [8.064, 7.296, 13.973], [7.18, 6.887, 6.153], [9.618, 8.591, 7.511], [4.34, 1.48, 12.609], [2.889, 2.609, 8.522], [0.632, 9.499, 9.749], [0.272, 3.598, 11.297], [7.191, 4.911, 9.664], [6.654, 5.325, 6.063], [10.239, 5.098, 11.688], [2.307, 5.9, 5.802], [6.117, 7.909, 5.423], [5.323, 4.653, 11.092], [0.992, 3.598, 6.996], [4.054, 4.033, 10.237], [8.722, 7.001, 5.594], [9.68, 7.72, 11.056], [6.251, 1.048, 8.57], [8.091, 9.01, 7.876], [4.939, 4.57, 12.622], [3.432, 8.661, 8.448], [2.512, 0.718, 10.721], [10.1, 3.831, 14.46], [0.709, 1.144, 8.443], [6.732, 3.778, 10.782], [4.889, 4.062, 7.575], [9.123, 6.251, 11.362], [2.571, 5.163, 8.276], [4.986, 8.916, 6.048], [1.389, 8.487, 12.015], [1.657, 0.185, 9.4], [9.89, 10.306, 11.816], [0.806, 8.001, 5.555], [0.138, 6.085, 7.22], [6.625, 2.439, 6.425], [8.775, 8.762, 13.87], [7.539, 0.917, 11.058], [7.793, 4.326, 15.181], [9.643, 2.459, 11.488], [8.513, 5.735, 9.973], [2.985, 8.152, 11.646], [2.778, 10.134, 8.441], [0.113, 9.009, 11.179], [1.266, 2.675, 8.331], [3.678, 4.028, 8.642], [6.469, 0.862, 6.945], [3.377, 6.83, 12.4], [3.934, 0.346, 11.544], [5.184, 3.336, 15.441], [7.447, 4.266, 8.205], [7.717, 10.283, 6.889], [4.834, 8.659, 7.654], [3.55, 8.438, 5.361], [6.657, 0.206, 9.888], [1.484, 5.181, 7.051], [7.299, 7.582, 7.639], [1.405, 3.318, 12.509], [7.624, 9.481, 9.374], [8.002, 6.471, 12.533], [5.354, 0.035, 6.02], [3.704, 9.453, 12.343], [2.321, 7.546, 5.983], [2.705, 0.764, 19.101], [7.618, 9.38, 16.871], [3.71, 4.263, 22.588], [6.156, 7.758, 22.636], [7.796, 0.612, 19.008], [6.475, 6.006, 20.824], [7.592, 0.758, 21.103], [10.034, 5.198, 16.774], [3.754, 6.002, 20.627], [0.103, 2.83, 17.542], [6.702, 7.397, 14.802], [9.009, 9.505, 20.627], [7.593, 4.257, 21.11], [8.963, 7.758, 22.584], [3.709, 0.758, 22.579], [2.344, 7.755, 21.105], [6.151, 0.753, 22.628], [1.498, 4.179, 17.083], [4.859, 0.947, 17.775], [2.309, 6.069, 17.095], [9.068, 9.435, 18.39], [7.813, 7.797, 18.994], [8.957, 0.76, 22.58], [1.715, 7.628, 15.105], [1.345, 8.088, 16.985], [10.257, 6.005, 22.212], [10.264, 7.638, 18.25], [2.344, 4.257, 21.11], [5.009, 9.503, 22.207], [6.474, 2.508, 20.821], [1.229, 9.506, 20.825], [6.313, 4.223, 16.799], [2.441, 4.24, 18.919], [6.154, 4.253, 22.639], [6.377, 0.439, 14.837], [9.003, 2.511, 20.627], [5.006, 6.004, 22.215], [2.341, 0.758, 21.108], [3.754, 2.514, 20.629], [8.885, 6.113, 18.48], [7.595, 7.755, 21.109], [3.786, 2.44, 18.568], [1.225, 6.005, 20.818], [10.285, 0.566, 18.539], [9.318, 6.472, 14.686], [5.08, 7.741, 18.632], [8.856, 2.31, 18.474], [8.961, 4.263, 22.585], [3.757, 9.503, 20.623], [1.224, 2.506, 20.818], [2.599, 2.428, 16.935], [7.411, 6.035, 17.161], [2.551, 7.927, 18.798], [8.234, 4.242, 19.017], [0.692, 0.897, 16.745], [4.725, 9.12, 16.527], [10.256, 9.505, 22.214], [3.893, 6.083, 18.426], [0.906, 7.753, 22.635], [0.9, 0.758, 22.637], [5.006, 2.506, 22.214], [4.914, 6.104, 16.578], [0.904, 4.254, 22.635], [4.974, 4.2, 18.39], [3.713, 7.756, 22.578], [3.828, 9.59, 18.359], [10.255, 2.506, 22.212], [6.201, 7.785, 16.89], [9.237, 1.224, 16.049], [8.22, 10.302, 15.11], [6.48, 9.504, 20.816], [9.003, 6.008, 20.627], [8.396, 1.218, 13.446], [7.263, 2.562, 17.297], [1.245, 1.725, 14.759], [4.284, 1.077, 15.338], [6.384, 1.098, 12.979], [6.652, 0.768, 17.547], [10.3, 9.454, 16.447], [8.644, 2.554, 14.822], [6.145, 4.073, 13.947], [2.038, 4.265, 14.989], [3.467, 6.231, 14.594], [0.224, 8.124, 14.171], [3.482, 3.169, 12.147], [2.267, 9.941, 16.954]]}, "structure_after_r2SCAN": {"cell_angstrom": [10.5, 10.5, 28.0], "elements": "Si Si O O Si O O Si O Si Si Si O O O O Si Si O O O O Si O O O O O Si O Si O O O O O Si O Si O Si O O O O O O O O O Si O Si Si Si Si O Si O O O O O Si Si O O O O O O Si O O O O O O Hf O O O O O Hf O O Hf O Hf O O Hf O O O Hf Hf O Hf Hf O O Hf O O O O Hf Hf O Hf Hf Hf O O O O Hf O O O O O O O Hf O Hf Hf O O Hf O O O O Hf Hf Hf O Hf O O O O O Pr Li Li O Li Li O Pr Li Li O", "tags": "10011110111001011101001010100101101010011100011111101000111000010011101011221221211222222111112112122221121222212121111222111111212221212121112211111111111111", "positions_angstrom": [[9.376, 4.73, 15.047], [10.06, 7.42, 6.46], [2.42, 7.739, 7.598], [3.364, 8.166, 10.003], [8.935, 1.046, 11.833], [0.743, 3.485, 9.667], [5.942, 5.857, 10.048], [6.4, 3.985, 7.006], [5.185, 10.367, 10.517], [1.189, 2.904, 13.928], [8.184, 7.096, 13.781], [7.18, 6.887, 6.153], [9.618, 8.591, 7.511], [4.385, 1.39, 12.553], [2.889, 2.609, 8.522], [0.674, 9.426, 9.671], [0.287, 3.532, 11.212], [7.236, 4.881, 9.671], [6.654, 5.325, 6.063], [10.352, 5.045, 11.645], [2.307, 5.9, 5.802], [6.117, 7.909, 5.423], [5.347, 4.677, 11.071], [0.992, 3.598, 6.996], [4.08, 4.059, 10.219], [8.722, 7.001, 5.594], [9.731, 7.636, 10.894], [6.251, 1.048, 8.57], [8.091, 9.01, 7.876], [4.962, 4.542, 12.6], [3.432, 8.661, 8.448], [2.5, 0.667, 10.715], [10.207, 3.55, 14.224], [0.709, 1.144, 8.443], [6.738, 3.764, 10.779], [4.889, 4.062, 7.575], [9.228, 6.159, 11.241], [2.571, 5.163, 8.276], [4.986, 8.916, 6.048], [1.382, 8.416, 11.97], [1.646, 0.166, 9.386], [9.89, 10.259, 11.653], [0.806, 8.001, 5.555], [0.138, 6.085, 7.22], [6.625, 2.439, 6.425], [8.926, 8.543, 13.638], [7.5, 0.888, 11.042], [7.9, 4.079, 14.873], [9.614, 2.424, 11.337], [8.638, 5.591, 9.871], [2.989, 8.082, 11.617], [2.778, 10.134, 8.441], [0.128, 8.94, 11.09], [1.266, 2.675, 8.331], [3.678, 4.028, 8.642], [6.469, 0.862, 6.945], [3.427, 6.722, 12.243], [3.926, 0.267, 11.503], [5.296, 3.016, 15.162], [7.447, 4.266, 8.205], [7.717, 10.283, 6.889], [4.834, 8.659, 7.654], [3.55, 8.438, 5.361], [6.631, 0.17, 9.872], [1.484, 5.181, 7.051], [7.299, 7.582, 7.639], [1.468, 3.104, 12.294], [7.62, 9.465, 9.367], [8.042, 6.326, 12.333], [5.354, 0.035, 6.02], [3.682, 9.393, 12.336], [2.321, 7.546, 5.983], [2.823, 0.441, 18.747], [7.778, 9.081, 16.582], [3.856, 3.924, 22.244], [6.301, 7.418, 22.291], [7.94, 0.278, 18.662], [6.621, 5.666, 20.479], [7.738, 0.418, 20.759], [10.172, 4.877, 16.484], [3.9, 5.663, 20.283], [0.286, 2.521, 17.306], [6.829, 7.184, 14.598], [9.155, 9.166, 20.282], [7.738, 3.917, 20.765], [9.109, 7.418, 22.24], [3.855, 0.419, 22.234], [2.489, 7.415, 20.761], [6.296, 0.414, 22.284], [1.643, 3.857, 16.788], [5.005, 0.622, 17.479], [2.462, 5.745, 16.76], [9.237, 9.118, 18.083], [7.937, 7.473, 18.634], [9.102, 0.42, 22.236], [1.863, 7.33, 14.8], [1.489, 7.782, 16.657], [10.403, 5.666, 21.868], [10.4, 7.308, 17.909], [2.49, 3.917, 20.765], [5.154, 9.164, 21.863], [6.62, 2.168, 20.477], [1.375, 9.167, 20.481], [6.428, 3.914, 16.499], [2.585, 3.916, 18.59], [6.3, 3.913, 22.295], [6.498, 0.115, 14.614], [9.148, 2.171, 20.283], [5.152, 5.664, 21.871], [2.486, 0.418, 20.763], [3.899, 2.174, 20.284], [9.032, 5.778, 18.154], [7.741, 7.416, 20.764], [3.941, 2.116, 18.241], [1.37, 5.665, 20.474], [10.467, 0.223, 18.292], [9.441, 6.229, 14.435], [5.215, 7.414, 18.377], [8.982, 1.968, 18.109], [9.107, 3.924, 22.241], [3.902, 9.164, 20.278], [1.369, 2.166, 20.474], [2.746, 2.088, 16.607], [7.573, 5.715, 16.837], [2.685, 7.609, 18.453], [8.365, 3.903, 18.666], [0.895, 0.588, 16.542], [4.895, 8.798, 16.263], [10.402, 9.165, 21.87], [4.032, 5.765, 18.108], [1.051, 7.414, 22.291], [1.045, 0.418, 22.292], [5.151, 2.166, 21.87], [5.079, 5.81, 16.297], [1.05, 3.914, 22.291], [5.104, 3.88, 18.088], [3.858, 7.417, 22.233], [3.977, 9.265, 18.052], [10.4, 2.167, 21.868], [6.398, 7.484, 16.691], [9.349, 0.94, 15.956], [8.357, 10.067, 14.884], [6.625, 9.165, 20.471], [9.148, 5.668, 20.282], [8.499, 1.127, 13.359], [7.367, 2.249, 16.955], [1.308, 1.409, 14.486], [4.346, 0.668, 15.101], [6.472, 0.957, 12.904], [6.783, 0.45, 17.201], [10.478, 9.176, 16.148], [8.724, 2.312, 14.786], [6.288, 3.783, 13.707], [2.184, 3.934, 14.705], [3.614, 5.872, 14.384], [0.411, 7.915, 13.878], [3.558, 3.083, 12.103], [2.463, 9.637, 16.589]]}, "notes_on_the_results": {"known_limit": "Where our DFT code holds a lanthanide's 4f shell in the core, it uses pslibrary's PAW files with an added f projector. That projector was set by agreement with VASP, so a repeat in VASP isn't wholly independent. "}, "run_times": ["melt and quench of 2 cells with the learned potential PET-MAD, 64 runs (158 atoms): 2,025 to 6,160 s each on 4 vCPUs (AMD EPYC, Intel Xeon).", "r²SCAN relaxation in our DFT code, 128 runs (158 atoms): 114 to 981 s each on 16 vCPUs (AMD EPYC, Intel Xeon).", "HSE06 single point in our DFT code, 4 runs (158 atoms): 711 to 928 s each on 16 vCPUs (Intel Xeon)."]}